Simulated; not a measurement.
{"formula": "ZnGa3Sn", "space_group": "P2_1/m", "property": "plasma frequency and Fermi velocity", "method": {"name": "r²SCAN", "program": "The DFT code and BoltzTraP2 26.3.1", "known_error": "In our tests on 28 metals, its plasma frequencies missed the measured ones by 13% in the median and were mostly too high, most of all in the magnets Fe and FeSn, at 1.7 and 2.6 times the measured."}, "notes": ["BoltzTraP2 interpolated the bands from 6175 irreducible k-points. The sums over the Fermi surface are at 300 K, without spin–orbit coupling. The plasma frequency is Drude's, unscreened. All electrons are taken to have one mean free path λ, which isn't calculated. Correlations that make electrons heavier are left out.", "The remaining notes are on the crystal's structure and ground state.", "r²SCAN puts grey tin, the reference for Sn, about 0.1 eV per atom too far below white tin, the metal (against the real difference in Mehl et al., arXiv:2010.07168). So a metal's formation energy can be about 0.1 eV too high for each Sn atom, as our fit to measured intermetallics also finds, with a wide scatter. That changes its energy above the hull only where elemental Sn is a competing phase."], "caution": "The crystal's structure or ground state is in some doubt; see the notes after the results.", "values": {"plasma_frequency_eV": 6.31, "rms_fermi_velocity_1e5_m_per_s": 9.31, "resistivity_times_mean_free_path_1e-16_ohm_m2": 12.7, "lowest_plasma_frequency_eV": 5.06, "highest_plasma_frequency_eV": 8.06, "resistivity_times_mean_free_path_along_best_axis_1e-16_ohm_m2": 8.7, "resistivity_times_mean_free_path_along_worst_axis_1e-16_ohm_m2": 17.7}, "structure": {"cell": {"a": 6.653, "b": 5.373, "c": 6.428, "beta": 119.72}, "sites": [["Zn", "2a", 0, 0, 0], ["Ga", "2e", 0.2455, 0.25, 0.4516], ["Ga", "2e", 0.2982, 0.25, 0.9072], ["Ga", "2e", 0.6839, 0.25, 0.6409], ["Sn", "2e", 0.7614, 0.25, 0.258]], "relaxed_in": "r²SCAN", "starting_structure": "a calculated one from the Alexandria database"}, "ground_state": {"method": "r²SCAN", "program": "dft", "energy_above_hull_meV_per_atom": 103, "magnetic_order": "none"}, "notes_on_the_results": {"notes": ["The plasma frequency is 8.06 eV along b, 5.38 at 6° from [101] and 5.06 at 8° from [10−1], with a root mean square of 6.31. On their own k-mesh, these sums have 0.35 states per eV and atom at the Fermi level.", "The resistivity times λ is 8.70 × 10⁻¹⁶ Ω m² along b, 15.2 at 7° from [101] and 17.7 at 9° from [10−1], with a harmonic mean of 12.7.", "The remaining notes are on the crystal's structure and ground state.", "The crystal's relaxation moved far from the starting structure."]}, "run_times": {"this_property": ["r²SCAN single point with band energies, 11 runs (10 atoms, 240 k-points): from 11 s (bands at 116 k-points) to 50 s (bands at 2,058 k-points) on 16 vCPUs (AMD EPYC), summing to 5.0 min.", "BoltzTraP2, band interpolation and Boltzmann transport, 4 runs (10 atoms, 5 bands): from 11 s (312 irreducible k-points) to 30 s (2,223 irreducible k-points) on 4 vCPUs (AMD EPYC), summing to 67 s.", "BoltzTraP2, band interpolation and Boltzmann transport (10 atoms, 5 bands, 6,175 irreducible k-points): 3.1 min on 32 vCPUs (AMD EPYC).", "Together these used 3.1 vCPU-hours."]}}